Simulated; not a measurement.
{"formula": "NaCrSi2O6", "space_group": "C2/c", "property": "the elastic constants, and the bulk, shear and Young's moduli, in a hybrid", "method": {"name": "small strains in a hybrid, starting from the crystal as relaxed in r²SCANh", "program": "dft", "run_in": "r²SCANh", "as_run": ["The DFT code strained the relaxed crystal in r²SCANh. Its stresses aren't corrected for its coarse k-mesh, since we make no such correction for a magnetic insulator."], "in_general": "The crystal is strained slightly along each independent direction, in the hybrid that relaxed it and its own magnetic order. Each cell's atoms are relaxed on a coarse k-mesh, and r²SCAN's change of stress on a fine one corrects for that, except in a magnetic or correlated insulator, or where a strain nearly closes r²SCAN's gap. The moduli are Hill's means at 0 K. The DFT code relaxes the crystal and each strained cell's atoms, and gives the stresses. Our own scripts combine them and fit the constants."}, "notes": ["The DFT code strained the relaxed crystal in r²SCANh. Its stresses aren't corrected for its coarse k-mesh, since we make no such correction for a magnetic insulator."], "values": {"bulk_modulus_in_GPa": 137, "shear_modulus_in_GPa": 83, "Young's_modulus_in_GPa": 206}, "structure": {"cell": {"a": 9.566, "b": 8.691, "c": 5.269, "beta": 107.73}, "sites": [["Na", "4e", 0, 0.201, 0.25], ["Cr", "4e", 0, 0.5922, 0.25], ["Si", "8f", 0.2071, 0.0916, 0.7646], ["O", "8f", 0.114, 0.4204, 0.1372], ["O", "8f", 0.1391, 0.259, 0.6953], ["O", "8f", 0.1468, 0.0091, 0.9891]], "relaxed_in": "r²SCANh", "starting_structure": "a measured one from the Crystallography Open Database"}, "notes_on_the_results": {"notes": ["Elastic constants in GPa (atoms relaxed under strains of about 1%, x along a and y in the plane of a and b): C₁₁ = 237, C₁₂ = 95.6, C₁₃ = 61.7, C₂₂ = 232, C₂₃ = 74.7, C₃₃ = 313, C₄₄ = 77.6, C₅₅ = 60.5, C₆₆ = 106, C₁₅ = 16.0, C₂₅ = 8.5, C₃₅ = 11.9, C₄₆ = −0.2.", "A polycrystal, by Hill's mean: bulk modulus 137 GPa, shear modulus 82.7 GPa, Young's modulus 206 GPa, Poisson's ratio 0.25."]}, "run_times": {"this_calculation": ["r²SCANh relaxation in a fixed cell for the elastic constants, 9 runs (20 atoms, 30 k-points, spin-polarised): from 35 s (6 steps) to 65 s (5 steps) on 16 vCPUs, summing to 6.8 min."]}}